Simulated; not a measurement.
{"series": "MoCp(CO)2(NO)* → MoCp(CO)2* + NO* (Cp is cyclopentadienyl, C5H5) on Mo(110)", "what_changes": "the layer that covers the face", "about": "These values are gathered from the members' own records, and the series may have further members that aren't given here. A pair of members is compared in the methods that have both. The methods disagree on it if two put it in opposite orders, each by more than any stated margin, and it's otherwise too close to tell if one is within that margin. Signs are counted likewise. A percentage is null where the mean size is within the margin. Agreement between methods doesn't show that they're right.", "quantities": [{"quantity": "the top above the free molecule, in eV", "methods_and_checks": ["Plane-wave PAW DFT. rev-vdW-DF2 made the structures and vibrations, from starts that learned potentials proposed, and r²SCAN+rVV10, optB88-vdW and RPBE are single points on those structures. optB88-vdW is close kin to rev-vdW-DF2, so their agreement shows little. RPBE has no dispersion, so it binds large fragments too weakly, to the slab and to each other. A star marks what is adsorbed. Energies are electronic, with no zero-point energy unless they say so. PET-MAD ran with D3 dispersion. A covered cell keeps its whole layer, and no barrier to getting through that is counted. Against 15 barriers of small molecules on Ru, Rh, Ir and NiAl, derived from measurements (three are those of functionals that match molecular beams, one of them RPBE), the mean absolute error was 0.41 eV (46% of the mean size) in rev-vdW-DF2, 0.50 (55%) in r²SCAN+rVV10, 0.35 (39%) in optB88-vdW and 0.16 (18%) in RPBE. On average rev-vdW-DF2 put the 7 from the gas 0.56 eV (77%) too low, the 5 splittings on the surface 0.29 eV (31%) too low and the 3 recombinations 0.28 eV (22%) too high. In rev-vdW-DF2, 29 differences between them of over 0.2 eV (0.87 on average) were 58% off, and 86% had the right sign. So rev-vdW-DF2 missed our pass mark (0.2 eV and 25%, with differences under 50% off and 85% right in sign). RPBE met it. Trends between faces are barely tested. No measured case had a halogen, a precursor or a large ligand, or was on Mo or a silicide. That check is of clean faces. Among spectators only two values were checked, water's binding among O on Ru and CO's barrier to burning among O on Rh (with 0.44 of a layer, against the measured 0.5), and the mean absolute error was 0.18 eV (20% of the mean size) in rev-vdW-DF2, 0.33 (37%) in r²SCAN+rVV10, 0.18 (21%) in optB88-vdW and 0.27 (30%) in RPBE. These are too few for a pass."], "members": [{"member": "none", "rev-vdW-DF2": -5.62, "r²SCAN+rVV10": -6.26, "optB88-vdW": -5.43, "RPBE": -2.95}, {"member": "(Cp)*, 2 in the cell, or 1.1 a nm² (Cp is cyclopentadienyl, C5H5)", "note": "On the lowest proposed path DFT couldn't converge this step's saddle, so the barrier is only an estimate, which may be too high or too low. Its own record lists doubts.", "rev-vdW-DF2": -5.67, "r²SCAN+rVV10": -6.3, "optB88-vdW": -5.51, "RPBE": -2.97}, {"member": "(Cp)*, 3 in the cell, or 1.7 a nm² (Cp is cyclopentadienyl, C5H5)", "note": "Its own record lists doubts.", "rev-vdW-DF2": -5.63, "r²SCAN+rVV10": -6.34, "optB88-vdW": -5.44, "RPBE": -2.57}, {"member": "H*, 8 in the cell, or 4.6 a nm²", "note": "On the lowest proposed path DFT couldn't converge this step's saddle, so the barrier is only an estimate, which may be too high or too low. Its own record lists doubts.", "rev-vdW-DF2": -5.41, "r²SCAN+rVV10": -6.09, "optB88-vdW": -5.22, "RPBE": -2.74}, {"member": "NH*, 8 in the cell, or 4.6 a nm²", "note": "Its own record lists doubts.", "rev-vdW-DF2": -4.61, "r²SCAN+rVV10": -5.2, "optB88-vdW": -4.41, "RPBE": -1.73}, {"member": "O*, 12 in the cell, or 6.8 a nm²", "note": "On the lowest proposed path DFT couldn't converge this step's saddle, so the barrier is only an estimate, which may be too high or too low. Its own record lists doubts.", "rev-vdW-DF2": -4.4, "r²SCAN+rVV10": -5.14, "optB88-vdW": -4.16, "RPBE": -1.5}, {"member": "CO*, 16 in the cell, or 9.1 a nm²", "note": "Its own record lists doubts.", "rev-vdW-DF2": -3.29, "r²SCAN+rVV10": -3.82, "optB88-vdW": -3.13, "RPBE": 0.49}, {"member": "NH*, 16 in the cell, or 9.1 a nm²", "note": "Its own record lists doubts. ", "rev-vdW-DF2": -4.32, "r²SCAN+rVV10": -4.87, "optB88-vdW": -4.08, "RPBE": -1.24}, {"member": "H*, 20 in the cell, or 11.4 a nm²", "note": "On the lowest proposed path DFT couldn't converge this step's saddle, so the barrier is only an estimate, which may be too high or too low. Its own record lists doubts.", "rev-vdW-DF2": -4.69, "r²SCAN+rVV10": -5.33, "optB88-vdW": -4.49, "RPBE": -1.89}, {"member": "O*, 20 in the cell, or 11.4 a nm²", "note": "Its own record lists doubts. ", "rev-vdW-DF2": -2.13, "r²SCAN+rVV10": -2.69, "optB88-vdW": -2.12, "RPBE": 0.66}], "agreement": {"margin": 0.05, "all methods but RPBE": {"on_each_member's_sign": {"agree": 10, "disagree": 0}, "on_each_pair's_order": {"agree": 42, "disagree": 0, "too_close_to_tell": 3}}, "all methods": {"on_each_member's_sign": {"agree": 8, "disagree": 2}, "on_each_pair's_order": {"agree": 41, "disagree": 2, "too_close_to_tell": 2}}, "r²SCAN+rVV10 against rev-vdW-DF2": {"on_each_member's_sign": {"agree": 10, "disagree": 0}, "on_each_pair's_order": {"agree": 42, "disagree": 0, "too_close_to_tell": 3}, "mean_difference": -0.627, "mean_absolute_difference_as_percent_of_the_mean_size": 13.7, "mean_absolute_difference_in_changes_between_members_as_percent_of_their_mean_size": 6.5}, "optB88-vdW against rev-vdW-DF2": {"on_each_member's_sign": {"agree": 10, "disagree": 0}, "on_each_pair's_order": {"agree": 42, "disagree": 0, "too_close_to_tell": 3}, "mean_difference": 0.178, "mean_absolute_difference_as_percent_of_the_mean_size": 3.9, "mean_absolute_difference_in_changes_between_members_as_percent_of_their_mean_size": 4.9}, "RPBE against rev-vdW-DF2": {"on_each_member's_sign": {"agree": 8, "disagree": 2}, "on_each_pair's_order": {"agree": 41, "disagree": 1, "too_close_to_tell": 3}, "mean_difference": 2.93, "mean_absolute_difference_as_percent_of_the_mean_size": 64.1, "mean_absolute_difference_in_changes_between_members_as_percent_of_their_mean_size": 26.1}}}]}